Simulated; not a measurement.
{"formula": "CaCuSb", "space_group": "P6_3/mmc", "property": "Bader charges", "method": {"name": "r²SCAN, with Bader's analysis of the density", "program": "our DFT code", "known_error": "In our tests on over 100 crystals, our DFT code's and VASP's mean charges of an element differed by 0.01 e in the median, and by about 0.3 e at most, in perchlorates, where our DFT code's match a calculation with all the electrons."}, "notes": ["A Bader charge is not an oxidation state: in a salt it's usually smaller, and in an alloy it also counts how the atoms share the space.", "Our own script averages the atoms' charges, and gives any maximum of the density on a bond between two like atoms of a non-metal or metalloid to those atoms.", "Electrons between the atoms, as in an electride, count as an atom's unless the density has a maximum there.", "The values leave out spin–orbit coupling."], "caution": "The crystal's structure or ground state is in some doubt; see the notes after the results.", "structure": {"cell": {"a": 4.432, "c": 8.24}, "sites": [["Ca", "2a", 0, 0, 0], ["Cu", "2c", "1/3", "2/3", 0.25], ["Sb", "2d", "1/3", "2/3", 0.75]], "relaxed_in": "r²SCAN", "starting_structure": "a calculated one from the Open Quantum Materials Database"}, "values": {"mean_charges_e": {"Ca": 1.43, "Cu": -0.27, "Sb": -1.16}, "mean_basin_volumes_Å3": {"Ca": 14.5, "Cu": 19.3, "Sb": 36.3}}, "ground_state": {"method": "r²SCAN", "program": "our DFT code", "energy_above_hull_meV_per_atom": 0, "magnetic_order": "none"}, "notes_on_the_results": {"notes": ["The remaining notes are on the crystal's structure and ground state.", "The crystal's relaxation began in space group P6_3mc with 6 atoms in the primitive cell, and ended within 0.03 Å of the higher symmetry of space group P6_3/mmc.", "The ground state's bands, in r²SCAN, touch or overlap only slightly, and that functional can close a real gap.", "Spin–orbit coupling takes the ground state's density of states at the Fermi level from 0.02 to 0.06 per eV per atom."]}, "run_times": {"this_property": ["Our DFT code, r²SCAN single point with Bader charges (6 atoms, 726 k-points): 16 s on 4 vCPUs (Intel Xeon)."]}}